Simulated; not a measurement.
{"formula": "GaN", "space_group": "P6_3mc", "property": "the optical frequencies, with the atoms that move in each", "method": {"name": "lattice dynamics at Γ, starting from the crystal as relaxed in optB86b-vdW", "program": "VASP 6.6.1", "run_in": "optB86b-vdW", "as_run": ["VASP calculated the vibrations at Γ from displacements in optB86b-vdW, for the relaxed crystal."], "in_general": "The harmonic frequencies at the zone centre of the primitive cell are calculated in the ground state's own method and magnetic order, for a metal or an insulator. They leave out the longitudinal shift, anharmonicity and the rest of the zone, so they can't show that a crystal is stable. Against 15 or more crystals' measurements, r²SCAN's and HSE06's highest frequency was typically 2 or 3% off, more if soft. Our DFT code gives the force constants, or VASP the forces on displaced atoms, from which our own scripts take them. The scripts impose the crystal's symmetry and the acoustic sum rule, and find the modes."}, "notes": ["VASP calculated the vibrations at Γ from displacements in optB86b-vdW, for the relaxed crystal."], "values": {"lowest_optical_vibration_at_Γ_in_cm⁻¹": 135, "highest_vibration_at_Γ_without_the_longitudinal_shift_in_cm⁻¹": 668}, "structure": {"cell": {"a": 3.202, "c": 5.221}, "sites": [["Ga", "2b", "1/3", "2/3", 0], ["N", "2b", "1/3", "2/3", 0.3764]], "relaxed_in": "optB86b-vdW", "starting_structure": "a calculated one from the Materials Project"}, "notes_on_the_results": {"notes": ["Optical vibrations at Γ in cm⁻¹, each with the element that has the largest share of its kinetic energy: 135 (×2, 88% Ga), 325 (100% Ga), 516 (83% N), 536 (×2, 83% N), 545 (×2, 88% N), 668 (100% N). In a polar crystal these are the transverse frequencies.", "Each element's frequency in cm⁻¹, if one of its atoms moved in every primitive cell, all in step, with the other atoms held, as a root mean square over sites and directions: Ga 241 and N 528. That leaves out the forces between an atom and its own copies, the nearest 3.2 Å away, so an atom that moved alone could be far faster. The root mean square of all the frequencies at Γ, with the three acoustic ones as zero, is 411 cm⁻¹."]}, "run_times": {"this_calculation": ["VASP, optB86b-vdW forces in one displaced cell for Γ phonons, 4 runs (4 atoms, 405 k-points): 35 to 45 s each on 16 vCPUs, summing to 2.8 min."]}}